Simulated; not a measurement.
{"formula": "InSiSe3", "space_group": "C2/m", "property": "electronic permittivity and Born charges", "method": {"name": "HSE06 perturbation theory, with the ions held, on the structure from r²SCAN+rVV10", "program": "dft", "known_error": "In our tests of HSE06 on 19 crystals without moments, the electronic permittivity was typically 2% from the measured one, and at worst 35% too low."}, "notes": ["The indices and the reflectance, at normal incidence, hold well below the gap and above the vibrations, and the polarisability is by Clausius and Mossotti's relation. A single permittivity is a mean over directions, and the single index and the reflectance follow from the mean electronic permittivity. The principal indices are listed lowest first, and the birefringence is their spread.", "Tensors have x along a and y in the plane of a and b, and a Born tensor is that of the atom at its site's listed position, with a row for each direction of the field. An element's sites are numbered in the structure's order.", "The structure's stability wasn't tested in HSE06."], "caution": "Some of these results are doubtful; see the notes after them.", "structure": {"cell": {"a": 13.063, "b": 3.724, "c": 10.424, "beta": 91.78}, "sites": [["In", "4i", 0.0912, 0, 0.4362], ["Si", "4i", 0.403, 0, 0.2054], ["Se", "4i", 0.1432, 0, 0.9197], ["Se", "4i", 0.3118, 0, 0.3888], ["Se", "4i", 0.4239, 0, 0.7574]], "relaxed_in": "r²SCAN+rVV10", "starting_structure": "a calculated one from the Alexandria database"}, "values": {"electronic_permittivity": 7.43, "refractive_index": 2.73, "principal_refractive_indices": [2.549, 2.784, 2.838], "birefringence": 0.289, "reflectance_below_the_gap": 0.215, "electronic_polarisability_Å3_per_formula_unit": 20.6, "electronic_permittivity_tensor": [[7.67, 0, 0.3], [0, 8.05, 0], [0.3, 0, 6.57]], "born_charges_e": [{"site": "In", "mean": 3.03, "tensor": [[3.33, 0, 0.74], [0, 3.51, 0], [0.26, 0, 2.24]]}, {"site": "Si", "mean": 2.45, "tensor": [[2.01, 0, -0.54], [0, 2.96, 0], [0.3, 0, 2.37]]}, {"site": "Se1", "mean": -1.43, "tensor": [[-0.6, 0, -0.12], [0, -2.73, 0], [-0.18, 0, -0.96]]}, {"site": "Se2", "mean": -2.19, "tensor": [[-2.89, 0, 0.21], [0, -1.73, 0], [0.18, 0, -1.95]]}, {"site": "Se3", "mean": -1.85, "tensor": [[-1.86, 0, -0.29], [0, -2.01, 0], [-0.57, 0, -1.7]]}]}, "ground_state": {"method": "r²SCAN+rVV10", "program": "dft", "energy_above_hull_meV_per_atom": 112, "magnetic_order": "none"}, "notes_on_the_results": {"notes": ["Light that passes straight through the layers has indices of 2.767 and 2.838, which differ by 0.071.", "Where the gap without exact exchange is narrow or closed, as it is here, HSE06's electronic permittivity can be far off.", "The remaining notes are on the crystal's structure and ground state.", "The crystal lies 112 meV per atom above another structure of this formula, one built by analogy with a form of InSiTe₃, in space group P-31m.", "At its size, the gap in r²SCAN+rVV10 is typically 20 to 40% too narrow, by our tests, and can be under half the real one."]}, "run_times": {"this_property": ["HSE06 single point (10 atoms, 40 k-points): 15 s on 16 vCPUs (AMD EPYC).", "HSE06 DFPT permittivity and Born charges with their ground state (10 atoms, 40 k-points, further k-points of its own for the field's response): 4.0 min on 32 vCPUs (AMD EPYC).", "Together these used 2.2 vCPU-hours."]}}